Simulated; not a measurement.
{"material": "amorphous Si₁₄Ge₉Se₇₇", "family": "chalcogenide glasses", "design": {"Ge": 9, "As": 0, "Sb": 0, "Si": 14, "Ga": 0, "chalcogens": {"Se": 100}}, "nominal_atomic_percent": {"Si": 14, "Ge": 9, "Se": 77.0}, "method": "A learned potential (a NEP fitted to r²SCAN-D3) cooled 16 melts of about 400 atoms from 1400 K at 0.5 K/ps in LAMMPS. The melts were cooled under 0.1 GPa, which was then released. The densities and neighbours are the potential's, at 300 K, over the 16 that stayed amorphous. The mean coordination counts an atom's neighbours, which lie within 1.18 times the sum of the covalent radii. The neighbours are counted in the same way. The rest are means over small cells, which the potential quenched faster. r²SCAN-D3 in the DFT code relaxed the atoms without spin, in a cell whose volume the potential had set, and HSE06 was run on the result. A gap lies between a cell's highest filled and lowest empty levels at Γ. The gap without tail states leaves about four orbitals per hundred atoms out of each band. The formation energy is from the elements' crystals, with no correction. The quench is many orders of magnitude faster than any real melt's, and the glass has no hydrogen or pores, so a deposited film may be denser or lighter. This composition may crystallise or unmix when it is really melted. In tests r²SCAN-D3 lowered the potential's resting cells by 20 to 75 meV/atom, so the potential's structures are approximate.", "check_against_measurements": {"summary": "This method's density was compared with 44 bulk chalcogenide glasses. It was 5% low on average and 12% low at worst, and a change between any two was off by 4.4% (root mean square). Between like glasses of one series it did no better than keeping the volume of an atom constant. The error follows the composition, for a reason that is unchecked. Ge–As–Se glasses with at most 25% Ge and at least 60% Se were 6 to 10% too light and GeS₂ 12%, while selenides with 33 to 40% Ge were within 2%, glasses with Ga within about 3%, and tellurides 0 to 5% too light. The number density is the same quantity over the known mean mass, so it has the same errors. No deposited film was compared, and nor was any gap, formation energy or coordination number.", "properties": {"density": {"bar": "met", "least_change_taken_as_resolved": "13%"}, "number density": {"bar": "met", "least_change_taken_as_resolved": "13%"}}}, "density_g_per_cm3": {"mean": 3.602, "standard_error": 0.011}, "atoms_per_nm3": {"mean": 30.432, "standard_error": 0.097}, "mean_coordination": {"mean": 2.462, "standard_error": 0.001}, "formation_energy_ev_per_atom": {"mean": -0.207, "standard_error": 0.004}, "r2scan_gap_ev": {"mean": 1.259, "standard_error": 0.194}, "r2scan_gap_without_tail_states_ev": {"mean": 1.948, "standard_error": 0.031}, "hse06_gap_ev": {"mean": 1.811, "standard_error": 0.271}, "hse06_gap_without_tail_states_ev": {"mean": 2.595, "standard_error": 0.036}, "each_glass_density_g_per_cm3": [3.665, 3.581, 3.644, 3.643, 3.638, 3.597, 3.561, 3.635, 3.585, 3.647, 3.574, 3.499, 3.533, 3.595, 3.593, 3.635], "neighbours": {"Ge": {"Se": {"number": 4.0, "distance_angstrom": 2.383}}, "Si": {"Se": {"number": 4.0, "distance_angstrom": 2.292}}, "Se": {"Ge": {"number": 0.468, "distance_angstrom": 2.383}, "Si": {"number": 0.727, "distance_angstrom": 2.292}, "Se": {"number": 0.808, "distance_angstrom": 2.372}}}, "small_cells": {"asked": 6, "relaxed": 6, "with_hse06": 6, "whose_relaxation_ended_early": 0, "with_crystalline_order": 0}, "run_times": ["a learned potential's quench at 0.5 K/ps in LAMMPS, 4 melts to a run, 4 runs (400 atoms): 3,997 to 4,931 s each on 4 vCPUs (AMD EPYC, Intel Xeon).", "a learned potential's quench of 6 small cells in LAMMPS (79 atoms): 216 s on 4 vCPUs (AMD EPYC).", "r²SCAN-D3 relaxation, 6 runs (78 to 79 atoms): 128 to 759 s each on 16 vCPUs (AMD EPYC, Intel Xeon).", "r²SCAN-D3 single point, 6 runs (78 to 79 atoms): 9 to 36 s each on 16 vCPUs (AMD EPYC, Intel Xeon).", "HSE06 single point, 6 runs (78 to 79 atoms): 22 to 64 s each on 16 vCPUs (AMD EPYC, Intel Xeon)."]}